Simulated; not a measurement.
{"stack_from_the_bottom_up": "W(110) | 1 atomic plane of Ti(0001) | W(110)", "subject": "The electrical resistance and the adhesion of a thin crystalline layer between two conductors, as at the floor of a via in a chip's wiring.", "series": ["Conductors on both sides of 1 atomic plane of Ti(0001) (what changes is the conductor, and with it the match of the lattices)", "Films of Ti(0001) between two crystals of W(110) (what changes is the film's thickness)"], "method": {"structure": "Plane-wave PAW r²SCAN in our DFT code, at 0 K, with a smooth cutoff centred on 450 eV and no spin–orbit coupling. The slab has 164 atoms and 106 Å², with vacuum beyond it and a dipole correction. Its crystals share one plane lattice, at which each bulk was relaxed along the normal. Each lead's outer planes keep that bulk's spacing, and the upper ones move as one block. The rest was relaxed with 8 k-points in the plane and 0.2 eV of Gaussian smearing, without spin.", "search": "The learned potentials PET-MAD-XS and PET-MAD proposed forms, in 360 relaxations and short anneals. Those varied each crystal's translation and twin, and the number of each lead's atoms at its face (by whole formula units), which come from or go to its bulk. 2 of 2 independent searches ended within 0.01 J/m² of PET-MAD's lowest. r²SCAN relaxed 1 form, and the lowest that kept both leads' crystals whole is given. The faces, their terminations and orientation, and the repeat were chosen, and not searched. The interfaces were kept sharp, so mixing and reaction weren't tried.", "resistance": "Landauer transmission at zero bias between two semi-infinite perfect crystals, from plane-wave PAW DFT in our DFT code, in r²SCAN, PBEsol and LDA, all on one structure. The junction's potential comes from a slab of 314 atoms, with about 15 Å or more of each crystal, k-points that span 38 Å or more, a Gaussian smearing of 0.1 eV and no search for lower electronic states. Each crystal's potential comes from a bulk run of its own. The plane waves fade out smoothly around 360 eV in r²SCAN, 330 eV in PBEsol and 450 eV in LDA. The conductance per area, G, is averaged over the electrons' energies at 300 K, with the atoms at rest, and is summed over 50 inequivalent k-points in r²SCAN, on a fixed mesh of 12×8. With G₁ and G₂ the perfect crystals' ballistic conductances, the specific resistance is 1/G − (1/G₁ + 1/G₂)/2, a formula that takes the arriving electrons' directions to be randomised. G is both spins' sum, as if they mixed freely in the crystals. 1 fΩ m² is 10⁻¹⁵ Ω m².", "adhesion": "The work of adhesion parts two materials. A bare lead is left with a perfect, pure face, for which any atoms come from or go to its bulk, and a film stays on its other side. The stack has the same layers from both ends, so only its upper side was parted. Each half keeps the stack's plane lattice, and was shaken and relaxed by r²SCAN, with no search for reconstructions. The energies are single points with 18 k-points and 0.15 eV of smearing, extrapolated to none, each with a search for lower electronic states, which tries other magnetic orders in r²SCAN only. PBEsol and RPBE use r²SCAN's structures, scaled evenly to their own mean volume of the two leads."}, "checks_and_errors": {"resistance": "This method missed its lab check. On sharp joins of 27 pairs of elemental metals, the main method differed from the resistances measured in cold, mostly sputtered multilayers by a factor of 1.8 on average, with 16 too high, and several off by over threefold. A magnet counted by a quarter of the sum of its two spins' resistances. Without the 4 pairs that mix most in those samples the mean factor was 1.6. Where two pairs' measurements differ by over 75%, it ordered them rightly 83% of the time. Through a layer of h-BN it was many orders of magnitude under the one measurement, whose transferred sheet may not have been in clean contact. We found no usable measurement for a conducting liner, a residue or a compound's join. As a second code, SIESTA with TBtrans repeated 88 of our smaller junctions in PBEsol, on the same structures and by the same formula. Of those, 53 had a liner or residue, and 81 were drawn at random. It gave no result on 2 more. It hadn't finished 2 more. Our DFT code's whole resistance differed from SIESTA's by a median 1.9%, and by at most 17%.", "adhesion": "Works of adhesion missed our lab check, on 12 similar pairs, nearly all with Cu. Clean cells at 0 K differed from the measurements, most of which were made hot, by 99% of their size on average (10 too high).", "our_tests_of_these_stacks": "In 12 stacks, longer leads with refined k-points moved the resistance by under 4%, but by 9% through graphene. In eight, denser k-points moved the work by under 1%. Relaxing 4 Å more of each lead moved the work by up to 3%, and the resistance by up to 4% in six joins and by 5, 9 and 21% through three crystalline films. In 11 such stacks drawn at random, a search of twice the effort from another seed found a form over 0.01 J/m² lower once, by 0.08 J/m². The match matters more: Mo(001) | TiN(001) | Mo(001) had about three times the resistance and twice the adhesion with Mo[100] along TiN[110], atom for atom, as with their cube axes aligned, at 8:9 cells.", "limits": "The film has no vacancies or grain boundaries, and its atoms are at rest, so it lacks a real film's own resistivity, and its resistance needn't rise with its thickness. A real liner is often amorphous, off its formula or oxidised. A small repeat has no widely spaced misfit dislocations, and fixes the crystals' orientation and strain."}, "layers_in_r²SCAN": {"lower W": {"crystal": "bcc", "surface_cells": 15, "principal_strains_in_the_plane_percent": [0.0, -0.7], "strain_along_the_normal_percent": 0.3}, "Ti": {"crystal": "hcp", "surface_cells": 14, "principal_strains_in_the_plane_percent": [1.3, 0.0], "height_from_its_lowest_atom_to_its_highest_A": 0.0, "mean_and_largest_distance_of_an_atom_from_its_crystal's_site_A": [0.6, 1.04], "least_angle_between_its_closest_rows_and_those_of_the_crystal_below_deg": 0}, "upper W": {"crystal": "bcc", "surface_cells": 15, "principal_strains_in_the_plane_percent": [0.0, -0.7], "strain_along_the_normal_percent": 0.3, "least_angle_between_its_closest_rows_and_those_of_the_crystal_below_deg": 0}, "atoms_added_to_the_lower_and_the_upper_lead's_perfect_face": [0, 0]}, "resistance": {"by_method": {"r²SCAN": {"specific_resistance_fOhm_m2": 1.17, "conductance_per_fOhm_m2": 0.4164, "perfect_crystal's_ballistic_conductance_per_fOhm_m2": 0.809, "percent_of_channels_reflected": 48.6, "specific_resistance_by_spin_fOhm_m2": {"up": 2.33, "down": 2.33}, "change_in_the_resistance_on_every_other_k_point_percent": -3.6}, "PBEsol": {"specific_resistance_fOhm_m2": 1.05, "conductance_per_fOhm_m2": 0.4606, "perfect_crystal's_ballistic_conductance_per_fOhm_m2": 0.891, "percent_of_channels_reflected": 48.3, "specific_resistance_by_spin_fOhm_m2": {"up": 2.09, "down": 2.09}, "change_in_the_resistance_on_every_other_k_point_percent": -1.7}, "LDA": {"specific_resistance_fOhm_m2": 0.982, "conductance_per_fOhm_m2": 0.4865, "perfect_crystal's_ballistic_conductance_per_fOhm_m2": 0.931, "percent_of_channels_reflected": 47.8, "specific_resistance_by_spin_fOhm_m2": {"up": 1.97, "down": 1.97}, "change_in_the_resistance_on_every_other_k_point_percent": 0.2}}, "range_across_methods_as_percent_of_their_mean": 17.3, "what_it_adds_to_a_via_of_10_by_10_nm_in_r²SCAN_ohm": 11.7, "spin": "r²SCAN's resistance is with spin, and with moments of up to 0.3 μB at or near the film. Without spin the same structure has 1.17 fΩ m² (within 1%). PBEsol and LDA lost those moments, which may be an artefact of r²SCAN, so the value without spin is the one to compare across methods.", "r²SCAN_without_spin": {"specific_resistance_fOhm_m2": 1.17, "conductance_per_fOhm_m2": 0.4158, "perfect_crystal's_ballistic_conductance_per_fOhm_m2": 0.809, "percent_of_channels_reflected": 48.6, "change_in_the_resistance_on_every_other_k_point_percent": -3.8}}, "adhesion": {"Ti | upper W": {"work_of_adhesion_J_m2": {"r²SCAN": 5.47, "PBEsol": 5.65, "RPBE": 4.82}, "work_functions_of_the_parted_faces_in_r²SCAN_eV": {"lower half": 4.08, "upper half": 4.84}}}, "with_copper_for_comparison": {"Cu(111) | 1 atomic plane of Ti(0001) | Cu(111)": {"specific_resistance_fOhm_m2": {"r²SCAN": 1.3, "PBEsol": 1.01, "LDA": 0.953}, "least_work_of_adhesion_J_m2": {"r²SCAN": 3.32, "PBEsol": 3.6, "RPBE": 2.77}, "notes": ["r²SCAN's resistance is with spin, and with moments of up to 1.1 μB at or near the film. Without spin the same structure has 0.985 fΩ m² (24% less). PBEsol kept moments too, so the value without spin needn't be the truer one."]}}, "bonds_and_charges_in_r²SCAN": {"lower W | Ti": {"spacing_of_the_two_first_layers_A": 2.26, "their_ranges_of_heights_A": [0.07, 0.0], "pairs_of_the_two_materials": {"W-Ti": {"shortest_A": 2.69, "within_3.48_A": {"per_nm2": 52.9, "mean_A": 2.97}}}, "atoms_at_the_interface": {"lower W": {"W": {"atoms": 15, "mean_bader_charge_e": -0.48, "mean_hirshfeld_moment_muB": 0.0}}, "Ti": {"Ti": {"atoms": 14, "mean_bader_charge_e": 1.04, "mean_hirshfeld_moment_muB": 0.0}}}}, "Ti | upper W": {"spacing_of_the_two_first_layers_A": 2.26, "their_ranges_of_heights_A": [0.0, 0.07], "pairs_of_the_two_materials": {"Ti-W": {"shortest_A": 2.69, "within_3.48_A": {"per_nm2": 52.9, "mean_A": 2.97}}}, "atoms_at_the_interface": {"Ti": {"Ti": {"atoms": 14, "mean_bader_charge_e": 1.04, "mean_hirshfeld_moment_muB": 0.0}}, "upper W": {"W": {"atoms": 15, "mean_bader_charge_e": -0.48, "mean_hirshfeld_moment_muB": 0.0}}}}, "the leads' deeper relaxed planes": {"lower W": {"W": {"atoms": 30, "mean_bader_charge_e": 0.01, "mean_hirshfeld_moment_muB": 0.0}}, "upper W": {"W": {"atoms": 30, "mean_bader_charge_e": 0.01, "mean_hirshfeld_moment_muB": 0.0}}}, "net_bader_charge_e_per_nm2": {"lower W": -6.8, "Ti": 13.7, "upper W": -6.8}}, "notes": ["The Ti is partly rebuilt, with its atoms 0.6 Å from its crystal's sites on average, and up to 1.0 Å.", "In PBEsol and LDA: some or all of the moments that the run started with faded.", "The largest moment between the leads is 0.3 μB in r²SCAN, 0.0 μB in PBEsol and 0.0 μB in LDA.", "r²SCAN found moments of up to 0.3 μB in the stack and 1.5 μB in the lower half, counting the slab's far faces.", "PBEsol found moments of up to 0.4 μB in the lower half, counting the slab's far faces.", "RPBE found moments of up to 0.8 μB in the lower half, counting the slab's far faces."], "structure": {"about": "The relaxed slab. Its first 30 atoms and its next 30 are perfect crystal, which the lower and the upper lead continue.", "cell_A": [[7.764, 0.0, 0.0], [0.0, 13.6325, 0.0], [0.0, 0.0, 36.0]], "atoms_A": [["W", 5.176, 9.997, 8.747], ["W", 0.0, 10.906, 8.747], ["W", 2.588, 11.815, 8.747], ["W", 5.176, 12.724, 8.747], ["W", 0.0, 0.0, 8.747], ["W", 2.588, 0.909, 8.747], ["W", 5.176, 1.818, 8.747], ["W", 0.0, 2.726, 8.747], ["W", 2.588, 3.635, 8.747], ["W", 5.176, 4.544, 8.747], ["W", 0.0, 5.453, 8.747], ["W", 2.588, 6.362, 8.747], ["W", 5.176, 7.271, 8.747], ["W", 0.0, 8.179, 8.747], ["W", 2.588, 9.088, 8.747], ["W", 6.47, 9.088, 6.5], ["W", 1.294, 9.997, 6.5], ["W", 3.882, 10.906, 6.5], ["W", 6.47, 11.815, 6.5], ["W", 1.294, 12.724, 6.5], ["W", 3.882, 0.0, 6.5], ["W", 6.47, 0.909, 6.5], ["W", 1.294, 1.818, 6.5], ["W", 3.882, 2.726, 6.5], ["W", 6.47, 3.635, 6.5], ["W", 1.294, 4.544, 6.5], ["W", 3.882, 5.453, 6.5], ["W", 6.47, 6.362, 6.5], ["W", 1.294, 7.271, 6.5], ["W", 3.882, 8.179, 6.5], ["W", 5.16, 7.262, 26.706], ["W", 7.748, 8.171, 26.706], ["W", 2.572, 9.08, 26.706], ["W", 5.16, 9.989, 26.706], ["W", 7.748, 10.898, 26.706], ["W", 2.572, 11.807, 26.706], ["W", 5.16, 12.715, 26.706], ["W", 7.748, -0.008, 26.706], ["W", 2.572, 0.901, 26.706], ["W", 5.16, 1.809, 26.706], ["W", 7.748, 2.718, 26.706], ["W", 2.572, 3.627, 26.706], ["W", 5.16, 4.536, 26.706], ["W", 7.748, 5.445, 26.706], ["W", 2.572, 6.354, 26.706], ["W", 3.866, 8.171, 28.953], ["W", 6.454, 9.08, 28.953], ["W", 1.278, 9.989, 28.953], ["W", 3.866, 10.898, 28.953], ["W", 6.454, 11.807, 28.953], ["W", 1.278, 12.715, 28.953], ["W", 3.866, -0.008, 28.953], ["W", 6.454, 0.901, 28.953], ["W", 1.278, 1.809, 28.953], ["W", 3.866, 2.718, 28.953], ["W", 6.454, 3.627, 28.953], ["W", 1.278, 4.536, 28.953], ["W", 3.866, 5.445, 28.953], ["W", 6.454, 6.354, 28.953], ["W", 1.278, 7.262, 28.953], ["W", 1.288, 12.72, 15.473], ["W", 3.878, -0.001, 15.473], ["W", 6.47, 0.91, 15.468], ["W", 1.301, 1.823, 15.47], ["W", 3.884, 2.748, 15.475], ["W", 6.483, 3.641, 15.463], ["W", 1.297, 4.541, 15.419], ["W", 3.857, 5.478, 15.488], ["W", 6.465, 6.36, 15.469], ["W", 1.31, 7.242, 15.489], ["W", 3.869, 8.179, 15.419], ["W", 6.447, 9.078, 15.463], ["W", 1.282, 9.972, 15.475], ["W", 3.865, 10.897, 15.47], ["W", 6.46, 11.81, 15.468], ["W", 2.583, 11.812, 13.238], ["W", 5.171, 12.722, 13.238], ["W", -0.001, -0.002, 13.238], ["W", 2.587, 0.908, 13.239], ["W", 5.174, 1.818, 13.239], ["W", -0.001, 2.724, 13.23], ["W", 2.591, 3.635, 13.231], ["W", 5.173, 4.544, 13.231], ["W", -0.002, 5.456, 13.228], ["W", 2.585, 6.36, 13.218], ["W", 5.172, 7.265, 13.227], ["W", -0.003, 8.176, 13.231], ["W", 2.579, 9.086, 13.231], ["W", 5.171, 9.997, 13.23], ["W", -0.004, 10.902, 13.239], ["W", 3.879, 10.906, 10.997], ["W", 6.468, 11.815, 10.997], ["W", 1.292, 12.723, 10.999], ["W", 3.881, -0.001, 10.999], ["W", 6.469, 0.907, 10.997], ["W", 1.294, 1.817, 10.997], ["W", 3.883, 2.724, 10.994], ["W", 6.47, 3.634, 10.997], ["W", 1.292, 4.541, 10.991], ["W", 3.881, 5.452, 10.994], ["W", 6.468, 6.361, 10.989], ["W", 1.292, 7.27, 10.994], ["W", 3.88, 8.181, 10.991], ["W", 6.467, 9.088, 10.997], ["W", 1.29, 9.998, 10.994], ["Ti", -0.004, 0.008, 17.726], ["Ti", 5.164, 12.707, 17.726], ["Ti", 2.566, 11.78, 17.726], ["Ti", 7.731, 10.901, 17.726], ["Ti", 5.129, 9.933, 17.726], ["Ti", 2.519, 8.886, 17.726], ["Ti", 7.602, 8.202, 17.726], ["Ti", 4.955, 7.159, 17.726], ["Ti", 0.205, 5.556, 17.726], ["Ti", 5.322, 4.513, 17.726], ["Ti", 2.641, 3.83, 17.726], ["Ti", 0.031, 2.783, 17.726], ["Ti", 5.193, 1.815, 17.726], ["Ti", 2.594, 0.936, 17.726], ["W", 1.291, 4.537, 20.034], ["W", 3.85, 5.474, 19.964], ["W", 6.459, 6.356, 19.984], ["W", 1.303, 7.238, 19.964], ["W", 3.863, 8.175, 20.034], ["W", 6.441, 9.074, 19.99], ["W", 1.276, 9.968, 19.978], ["W", 3.859, 10.893, 19.983], ["W", 6.454, 11.806, 19.984], ["W", 1.282, 12.716, 19.98], ["W", 3.872, -0.004, 19.98], ["W", 6.464, 0.906, 19.984], ["W", 1.295, 1.819, 19.983], ["W", 3.878, 2.744, 19.977], ["W", 6.477, 3.638, 19.99], ["W", 7.752, 5.451, 22.225], ["W", 2.575, 6.355, 22.234], ["W", 5.163, 7.26, 22.225], ["W", 7.751, 8.171, 22.222], ["W", 2.569, 9.081, 22.222], ["W", 5.161, 9.992, 22.223], ["W", 7.75, 10.898, 22.214], ["W", 2.573, 11.807, 22.214], ["W", 5.161, 12.717, 22.215], ["W", 7.753, -0.007, 22.215], ["W", 2.577, 0.903, 22.214], ["W", 5.164, 1.813, 22.214], ["W", 7.753, 2.719, 22.223], ["W", 2.581, 3.63, 22.222], ["W", 5.163, 4.539, 22.222], ["W", 6.456, 6.354, 24.464], ["W", 1.28, 7.264, 24.459], ["W", 3.868, 8.175, 24.462], ["W", 6.455, 9.081, 24.456], ["W", 1.277, 9.991, 24.459], ["W", 3.867, 10.899, 24.455], ["W", 6.455, 11.809, 24.455], ["W", 1.279, 12.717, 24.454], ["W", 3.868, -0.008, 24.454], ["W", 6.456, 0.9, 24.455], ["W", 1.281, 1.81, 24.455], ["W", 3.87, 2.718, 24.459], ["W", 6.457, 3.627, 24.456], ["W", 1.28, 4.534, 24.462], ["W", 3.868, 5.445, 24.459]]}, "run_times": ["r²SCAN relaxation of a bulk crystal, in our DFT code, 2 runs (1 to 2 atoms): 5 s each on 8 vCPUs (AMD EPYC).", "r²SCAN relaxation of the bulk crystals on their common plane lattice, in our DFT code (1 atoms): 67 s on 16 vCPUs (Intel Xeon 6975P-C).", "search for the stack's forms with the learned potentials PET-MAD-XS and PET-MAD, 2 runs (164 atoms): 699 to 703 s each on 16 vCPUs (AMD EPYC).", "r²SCAN relaxation of the stack, in our DFT code (164 atoms): 24 s on one H100.", "r²SCAN single point, in our DFT code, 2 runs (89 to 164 atoms): 166 to 229 s each on one H100.", "r²SCAN relaxation of one of the parted halves, in our DFT code, 2 runs (75 to 89 atoms): 106 to 233 s each on 16 vCPUs (AMD EPYC).", "r²SCAN single point, in our DFT code, 2 runs (75 to 89 atoms): 1,160 to 16,289 s each on 16 vCPUs (AMD EPYC, Intel Xeon 6975P-C).", "r²SCAN relaxation of one of the parted halves, in our DFT code (89 atoms): 60 s on one H100.", "PBEsol relaxation of a bulk crystal, in our DFT code (1 atoms): 4 s on 8 vCPUs (AMD EPYC).", "PBEsol single point, in our DFT code, 2 runs (89 to 164 atoms): 28 to 31 s each on one H100.", "RPBE relaxation of a bulk crystal, in our DFT code (1 atoms): 5 s on 8 vCPUs (AMD EPYC).", "RPBE single point, in our DFT code, 3 runs (75 to 164 atoms): 23 to 40 s each on one H100.", "PBEsol single point, in our DFT code (75 atoms): 1,023 s on 16 vCPUs (Intel Xeon).", "RPBE single point, in our DFT code, in which at least one calculation stopped for want of memory: 986 s on 16 vCPUs (Intel Xeon).", "r²SCAN transmission in our DFT code, 2 runs (314 atoms): 225 to 485 s each on one H100.", "PBEsol transmission in our DFT code (314 atoms): 426 s on one H100.", "LDA transmission in our DFT code (314 atoms): 429 s on one H100."]}